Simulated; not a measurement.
{"formula": "Hf4Ni2AsP", "space_group": "Pm", "property": "optical response and colour of a metal", "method": {"name": "r²SCAN", "program": "dft", "known_error": "In our tests on 21 metals, its reflectance near 633 nm missed the measured one by 4 percentage points in the median, but by 19 to 28 in copper, TiN and AuAl₂, and in an earlier test by 38 in VN."}, "notes": ["The spectrum is that of independent particles, without local fields or spin–orbit coupling. The free electrons' damping isn't calculated, but taken as 0.1 eV. The transitions between bands are smeared by 0.1 eV, and their lifetimes, which would smooth peaks and dips, are left out.", "A reflectance is a flat surface's at normal incidence, and the colour is that of its mirror reflection in daylight. They and ε are means over polarisations. The film is free-standing and has that mean ε, and the sunlight is AM1.5G. The sphere is far smaller than the wavelength, and a value for a range is a mean over photon energy.", "The lowest plasmon is taken as the first energy at which ε₁ rises through zero with an ε₂ under 2, or under 5 if that zero is sharp. The strongest peak of energy loss can lie far higher. Over 8 eV ε₁ often grazes zero, so the plasmon can be many eV wide, and another zero could have counted. Its energy hasn't been tested against measurement."], "structure": {"cell": {"a": 5.204, "b": 3.611, "c": 7.476, "beta": 109.44}, "sites": [["Hf", "1a", 0, 0, 0], ["Hf", "1a", 0.4937, 0, 0.503], ["Hf", "1b", 0.0727, 0.5, 0.6577], ["Hf", "1b", 0.5492, 0.5, 0.1369], ["Ni", "1a", 0.4291, 0, 0.8655], ["Ni", "1b", 0.1486, 0.5, 0.2781], ["As", "1a", 0.9171, 0, 0.365], ["P", "1b", 0.6411, 0.5, 0.7836]], "relaxed_in": "r²SCAN", "starting_structure": "a calculated one from the Open Quantum Materials Database"}, "values": {"unscreened_plasma_energy_of_free_electrons_eV": 3.04, "least_unscreened_plasma_energy_over_polarisations_eV": 1.88, "polarisation_of_plasmon_and_onset": "in the direction in which the crystal conducts best", "lowest_plasmon_eV": 18.94, "interband_onset_eV": null, "reflectance_percent": {"450 nm": 40, "550 nm": 42, "633 nm": 46, "650 nm": 46}, "permittivity_at_633_nm": {"ε1": 2.9, "ε2": 15}, "interband_ε2": {"0.5 eV": 56, "0.75 eV": 49, "1 eV": 34, "1.25 eV": 22, "1.5 eV": 16, "2 eV": 14, "3 eV": 13, "5 eV": 11}, "colour_CIELAB": {"L*": 71, "a*": 3, "b*": 3, "C*": 4}, "sunlight_absorbed_by_an_opaque_piece_percent": 49, "daylight_through_a_10_nm_film_percent": 34, "width_of_hyperbolic_range_eV": 0.0, "absorption_of_a_small_sphere_in_water_um2_per_um3": {"400 to 700 nm": 14, "700 to 1350 nm": 6.9}, "mean_interband_ε2_from_800_to_2500_nm": 34}, "ground_state": {"method": "r²SCAN", "program": "dft", "energy_above_hull_meV_per_atom": 3, "magnetic_order": "none"}, "notes_on_the_results": {"notes": ["The free electrons' plasma energy is 3.04 eV (4.3 along b, 2.4 perpendicular to the bc plane and 1.9 along c). The plasmon is given for light polarised in the direction in which the crystal conducts best. That polarisation's ε₁ first rises through zero at 1.66 eV, but with an ε₂ of 16 that is too damped to count as a plasmon. The lowest zero that is sharp, or has little loss, is the plasmon at 18.94 eV.", "For light polarised in the direction in which the crystal conducts best, the ε₂ of the transitions between bands is already over 1 at 0.3 eV, the lowest energy that is looked at, so no onset is given. A clear window, in which it stays under 1 just above the plasmon, is looked for only where the plasmon lies under 5 eV.", "At 633 nm, depending on the polarisation, the reflectance runs from 44 to 48%, a contrast of 5 points by the unrounded values.", "The absorption of a small sphere of it in water has no strong, clear peak between 0.5 and 5 eV, but rises to 38 μm² per μm³ by 5 eV. The sphere's plasmon needs ε₁ near −3.5 and a small ε₂.", "From 5.47 eV to 6.93 eV, ε₁ is negative for one polarisation and positive for another, and that is the widest of several such stretches. But to count as hyperbolic it has to be larger in size than ε₂ in both, and no such range is 0.05 eV wide. Within that stretch it comes nearest at 6.49 eV, where ε is −1.4 + 9.7i along b and 1.5 + 9.7i at 10° from a."]}, "run_times": {"this_property": ["r²SCAN single point with independent-particle optics (8 atoms, 420 k-points, 210-point k-mesh for the optics, 152 bands, k·p interpolation between the k-points): 3.3 min on 4 vCPUs (AMD EPYC)."]}}